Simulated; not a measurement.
{"series": "On δ-ZnCl₂(100), one Zn atom takes one tfac after another", "what_changes": "their number", "about": "These values are gathered from the members' own records, and the series may have further members that aren't given here. A pair of members is compared in the methods that have both. The methods disagree on it if two put it in opposite orders, each by more than any stated margin, and it's otherwise too close to tell if one is within that margin. Signs are counted likewise. A percentage is null where the mean size is within the margin. Agreement between methods doesn't show that they're right.", "quantities": [{"quantity": "the energy to take up the last ligand from its acid, in eV", "methods_and_checks": ["A model of a step in thermal atomic layer etching. Materials and reagents are varied systematically, so this pair needn't be a known or workable etch. Each value is the energy of its equation's right side less the left, so a large positive one is a very unfavourable step. What isn't in square brackets is a gas. Each gas is the one written molecule, though some would condense or form dimers, as those of Al and Ga do strongly. Plane-wave PAW DFT, with no zero-point terms. Learned potentials proposed the structures, r²SCAN+rVV10 converged them, and any other method is a single point on those. RPBE has no dispersion term, so can put a state that dispersion binds, as it does a large adsorbed molecule, far too high. This sort missed our check against the temperatures at which chlorosilanes and TiCl₄ begin to etch fluoride powders, which tests only an order. Over 17 cases, the energy of an atom's whole removal from one flat face in r²SCAN+rVV10 put 28 of 38 like pairs (74%) in the measured order, where the mark was 75% and chance gives 50%. Those cases rest on seven slabs, and no other ligand or sort of surface was tested. With two or more ligands on the atom, one search alone can miss a far lower form. "], "members": [{"member": "1", "note": "[surface] + Htfac → [Zn with 1 tfac] + HCl. tfac is trifluoroacetylacetonate.", "r²SCAN+rVV10": 0.44, "HSE06-D3(BJ)": 0.56, "rev-vdW-DF2": 0.52, "RPBE": 1.14, "ωB97M-V": 0.34}, {"member": "2", "note": "[Zn with 1 tfac] + Htfac → [Zn with 2 tfac] + HCl. tfac is trifluoroacetylacetonate.", "r²SCAN+rVV10": 0.45, "HSE06-D3(BJ)": 0.69, "rev-vdW-DF2": 0.6, "RPBE": 1.5, "ωB97M-V": 0.38}], "agreement": {"margin": 0.03, "all methods but RPBE": {"on_each_member's_sign": {"agree": 2, "disagree": 0}, "on_each_pair's_order": {"agree": 0, "disagree": 0, "too_close_to_tell": 1}}, "all methods": {"on_each_member's_sign": {"agree": 2, "disagree": 0}, "on_each_pair's_order": {"agree": 0, "disagree": 0, "too_close_to_tell": 1}}, "HSE06-D3(BJ) against r²SCAN+rVV10": {"on_each_member's_sign": {"agree": 2, "disagree": 0}, "on_each_pair's_order": {"agree": 0, "disagree": 0, "too_close_to_tell": 1}, "mean_difference": 0.18, "mean_absolute_difference_as_percent_of_the_mean_size": 40.4, "mean_absolute_difference_in_changes_between_members_as_percent_of_their_mean_size": null}, "rev-vdW-DF2 against r²SCAN+rVV10": {"on_each_member's_sign": {"agree": 2, "disagree": 0}, "on_each_pair's_order": {"agree": 0, "disagree": 0, "too_close_to_tell": 1}, "mean_difference": 0.115, "mean_absolute_difference_as_percent_of_the_mean_size": 25.8, "mean_absolute_difference_in_changes_between_members_as_percent_of_their_mean_size": null}, "ωB97M-V against r²SCAN+rVV10": {"on_each_member's_sign": {"agree": 2, "disagree": 0}, "on_each_pair's_order": {"agree": 0, "disagree": 0, "too_close_to_tell": 1}, "mean_difference": -0.085, "mean_absolute_difference_as_percent_of_the_mean_size": 19.1, "mean_absolute_difference_in_changes_between_members_as_percent_of_their_mean_size": null}, "RPBE against r²SCAN+rVV10": {"on_each_member's_sign": {"agree": 2, "disagree": 0}, "on_each_pair's_order": {"agree": 0, "disagree": 0, "too_close_to_tell": 1}, "mean_difference": 0.875, "mean_absolute_difference_as_percent_of_the_mean_size": 196.6, "mean_absolute_difference_in_changes_between_members_as_percent_of_their_mean_size": null}}}, {"quantity": "the energy for the atom to leave with its ligands, in eV", "methods_and_checks": ["A model of a step in thermal atomic layer etching. Materials and reagents are varied systematically, so this pair needn't be a known or workable etch. Each value is the energy of its equation's right side less the left, so a large positive one is a very unfavourable step. What isn't in square brackets is a gas. Each gas is the one written molecule, though some would condense or form dimers, as those of Al and Ga do strongly. Plane-wave PAW DFT, with no zero-point terms. Learned potentials proposed the structures, r²SCAN+rVV10 converged them, and any other method is a single point on those. RPBE has no dispersion term, so can put a state that dispersion binds, as it does a large adsorbed molecule, far too high. This sort missed our check against the temperatures at which chlorosilanes and TiCl₄ begin to etch fluoride powders, which tests only an order. Over 17 cases, the energy of an atom's whole removal from one flat face in r²SCAN+rVV10 put 28 of 38 like pairs (74%) in the measured order, where the mark was 75% and chance gives 50%. Those cases rest on seven slabs, and no other ligand or sort of surface was tested. With two or more ligands on the atom, one search alone can miss a far lower form. "], "members": [{"member": "1", "note": "[Zn with 1 tfac] → [vacancy] + ZnCl(tfac). In r²SCAN+rVV10 the vacancy can heal by 0.8 eV.", "r²SCAN+rVV10": 2.26, "HSE06-D3(BJ)": 2.24, "rev-vdW-DF2": 1.94, "RPBE": 0.4, "ωB97M-V": 2.28}, {"member": "2", "note": "[Zn with 2 tfac] → [vacancy] + Zn(tfac)₂. In r²SCAN+rVV10 the vacancy can heal by 0.8 eV.", "r²SCAN+rVV10": 1.84, "HSE06-D3(BJ)": 1.66, "rev-vdW-DF2": 1.46, "RPBE": -0.82, "ωB97M-V": 1.93}], "agreement": {"margin": 0.03, "all methods but RPBE": {"on_each_member's_sign": {"agree": 2, "disagree": 0}, "on_each_pair's_order": {"agree": 1, "disagree": 0}}, "all methods": {"on_each_member's_sign": {"agree": 1, "disagree": 1}, "on_each_pair's_order": {"agree": 1, "disagree": 0}}, "HSE06-D3(BJ) against r²SCAN+rVV10": {"on_each_member's_sign": {"agree": 2, "disagree": 0}, "on_each_pair's_order": {"agree": 1, "disagree": 0}, "mean_difference": -0.1, "mean_absolute_difference_as_percent_of_the_mean_size": 4.9, "mean_absolute_difference_in_changes_between_members_as_percent_of_their_mean_size": 38.1}, "rev-vdW-DF2 against r²SCAN+rVV10": {"on_each_member's_sign": {"agree": 2, "disagree": 0}, "on_each_pair's_order": {"agree": 1, "disagree": 0}, "mean_difference": -0.35, "mean_absolute_difference_as_percent_of_the_mean_size": 17.1, "mean_absolute_difference_in_changes_between_members_as_percent_of_their_mean_size": 14.3}, "ωB97M-V against r²SCAN+rVV10": {"on_each_member's_sign": {"agree": 2, "disagree": 0}, "on_each_pair's_order": {"agree": 1, "disagree": 0}, "mean_difference": 0.055, "mean_absolute_difference_as_percent_of_the_mean_size": 2.7, "mean_absolute_difference_in_changes_between_members_as_percent_of_their_mean_size": 16.7}, "RPBE against r²SCAN+rVV10": {"on_each_member's_sign": {"agree": 1, "disagree": 1}, "on_each_pair's_order": {"agree": 1, "disagree": 0}, "mean_difference": -2.26, "mean_absolute_difference_as_percent_of_the_mean_size": 110.2, "mean_absolute_difference_in_changes_between_members_as_percent_of_their_mean_size": 190.5}}}, {"quantity": "the energy of the whole removal from this site, in eV", "methods_and_checks": ["A model of a step in thermal atomic layer etching. Materials and reagents are varied systematically, so this pair needn't be a known or workable etch. Each value is the energy of its equation's right side less the left, so a large positive one is a very unfavourable step. What isn't in square brackets is a gas. Each gas is the one written molecule, though some would condense or form dimers, as those of Al and Ga do strongly. Plane-wave PAW DFT, with no zero-point terms. Learned potentials proposed the structures, r²SCAN+rVV10 converged them, and any other method is a single point on those. RPBE has no dispersion term, so can put a state that dispersion binds, as it does a large adsorbed molecule, far too high. This sort missed our check against the temperatures at which chlorosilanes and TiCl₄ begin to etch fluoride powders, which tests only an order. Over 17 cases, the energy of an atom's whole removal from one flat face in r²SCAN+rVV10 put 28 of 38 like pairs (74%) in the measured order, where the mark was 75% and chance gives 50%. Those cases rest on seven slabs, and no other ligand or sort of surface was tested. With two or more ligands on the atom, one search alone can miss a far lower form. "], "members": [{"member": "1", "note": "[surface] + Htfac → [vacancy] + ZnCl(tfac) + HCl. In r²SCAN+rVV10 the vacancy can heal by 0.8 eV.", "r²SCAN+rVV10": 2.7, "HSE06-D3(BJ)": 2.8, "rev-vdW-DF2": 2.46, "RPBE": 1.54, "ωB97M-V": 2.62}, {"member": "2", "note": "[surface] + 2 Htfac → [vacancy] + Zn(tfac)₂ + 2 HCl. In r²SCAN+rVV10 the vacancy can heal by 0.8 eV.", "r²SCAN+rVV10": 2.73, "HSE06-D3(BJ)": 2.91, "rev-vdW-DF2": 2.59, "RPBE": 1.82, "ωB97M-V": 2.64}], "agreement": {"margin": 0.03, "all methods but RPBE": {"on_each_member's_sign": {"agree": 2, "disagree": 0}, "on_each_pair's_order": {"agree": 0, "disagree": 0, "too_close_to_tell": 1}}, "all methods": {"on_each_member's_sign": {"agree": 2, "disagree": 0}, "on_each_pair's_order": {"agree": 0, "disagree": 0, "too_close_to_tell": 1}}, "HSE06-D3(BJ) against r²SCAN+rVV10": {"on_each_member's_sign": {"agree": 2, "disagree": 0}, "on_each_pair's_order": {"agree": 0, "disagree": 0, "too_close_to_tell": 1}, "mean_difference": 0.14, "mean_absolute_difference_as_percent_of_the_mean_size": 5.2, "mean_absolute_difference_in_changes_between_members_as_percent_of_their_mean_size": null}, "rev-vdW-DF2 against r²SCAN+rVV10": {"on_each_member's_sign": {"agree": 2, "disagree": 0}, "on_each_pair's_order": {"agree": 0, "disagree": 0, "too_close_to_tell": 1}, "mean_difference": -0.19, "mean_absolute_difference_as_percent_of_the_mean_size": 7.0, "mean_absolute_difference_in_changes_between_members_as_percent_of_their_mean_size": null}, "ωB97M-V against r²SCAN+rVV10": {"on_each_member's_sign": {"agree": 2, "disagree": 0}, "on_each_pair's_order": {"agree": 0, "disagree": 0, "too_close_to_tell": 1}, "mean_difference": -0.085, "mean_absolute_difference_as_percent_of_the_mean_size": 3.1, "mean_absolute_difference_in_changes_between_members_as_percent_of_their_mean_size": null}, "RPBE against r²SCAN+rVV10": {"on_each_member's_sign": {"agree": 2, "disagree": 0}, "on_each_pair's_order": {"agree": 0, "disagree": 0, "too_close_to_tell": 1}, "mean_difference": -1.04, "mean_absolute_difference_as_percent_of_the_mean_size": 38.1, "mean_absolute_difference_in_changes_between_members_as_percent_of_their_mean_size": null}}}, {"quantity": "the energy of the whole removal from the bulk crystal, in eV", "methods_and_checks": ["A model of a step in thermal atomic layer etching. Materials and reagents are varied systematically, so this pair needn't be a known or workable etch. Each value is the energy of its equation's right side less the left, so a large positive one is a very unfavourable step. What isn't in square brackets is a gas. Each gas is the one written molecule, though some would condense or form dimers, as those of Al and Ga do strongly. Plane-wave PAW DFT, with no zero-point terms. Learned potentials proposed the structures, r²SCAN+rVV10 converged them, and any other method is a single point on those. RPBE has no dispersion term, so can put a state that dispersion binds, as it does a large adsorbed molecule, far too high. This sort missed our check against the temperatures at which chlorosilanes and TiCl₄ begin to etch fluoride powders, which tests only an order. Over 17 cases, the energy of an atom's whole removal from one flat face in r²SCAN+rVV10 put 28 of 38 like pairs (74%) in the measured order, where the mark was 75% and chance gives 50%. Those cases rest on seven slabs, and no other ligand or sort of surface was tested. With two or more ligands on the atom, one search alone can miss a far lower form. "], "members": [{"member": "1", "note": "[Zn's share of the crystal] + Htfac → ZnCl(tfac) + HCl.", "r²SCAN+rVV10": 1.73, "HSE06-D3(BJ)": 1.8, "rev-vdW-DF2": 1.54, "RPBE": 0.81, "ωB97M-V": 1.67}, {"member": "2", "note": "[Zn's share of the crystal] + 2 Htfac → Zn(tfac)₂ + 2 HCl.", "r²SCAN+rVV10": 1.76, "HSE06-D3(BJ)": 1.9, "rev-vdW-DF2": 1.67, "RPBE": 1.09, "ωB97M-V": 1.69}], "agreement": {"margin": 0.03, "all methods but RPBE": {"on_each_member's_sign": {"agree": 2, "disagree": 0}, "on_each_pair's_order": {"agree": 0, "disagree": 0, "too_close_to_tell": 1}}, "all methods": {"on_each_member's_sign": {"agree": 2, "disagree": 0}, "on_each_pair's_order": {"agree": 0, "disagree": 0, "too_close_to_tell": 1}}, "HSE06-D3(BJ) against r²SCAN+rVV10": {"on_each_member's_sign": {"agree": 2, "disagree": 0}, "on_each_pair's_order": {"agree": 0, "disagree": 0, "too_close_to_tell": 1}, "mean_difference": 0.105, "mean_absolute_difference_as_percent_of_the_mean_size": 6.0, "mean_absolute_difference_in_changes_between_members_as_percent_of_their_mean_size": 233.3}, "rev-vdW-DF2 against r²SCAN+rVV10": {"on_each_member's_sign": {"agree": 2, "disagree": 0}, "on_each_pair's_order": {"agree": 0, "disagree": 0, "too_close_to_tell": 1}, "mean_difference": -0.14, "mean_absolute_difference_as_percent_of_the_mean_size": 8.0, "mean_absolute_difference_in_changes_between_members_as_percent_of_their_mean_size": 333.3}, "ωB97M-V against r²SCAN+rVV10": {"on_each_member's_sign": {"agree": 2, "disagree": 0}, "on_each_pair's_order": {"agree": 0, "disagree": 0, "too_close_to_tell": 1}, "mean_difference": -0.065, "mean_absolute_difference_as_percent_of_the_mean_size": 3.7, "mean_absolute_difference_in_changes_between_members_as_percent_of_their_mean_size": 33.3}, "RPBE against r²SCAN+rVV10": {"on_each_member's_sign": {"agree": 2, "disagree": 0}, "on_each_pair's_order": {"agree": 0, "disagree": 0, "too_close_to_tell": 1}, "mean_difference": -0.795, "mean_absolute_difference_as_percent_of_the_mean_size": 45.6, "mean_absolute_difference_in_changes_between_members_as_percent_of_their_mean_size": 833.3}}}]}